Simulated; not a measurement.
{"formula": "Ag2Ta4O11", "space_group": "R-3c", "property": "relaxed structure and formation energy", "method": {"name": "r²SCAN", "program": "dft", "known_error": "On oxides and halides in our tests, it missed measured formation enthalpies by 0.07 eV per atom and volumes by 1% on average. Its competing phases and elements may have used any of our builds. Put on one zero, their energies agreed within 0.13 meV per atom in nine of ten, but about one magnetic run in fifty ended in another state."}, "notes": ["A learned potential took the relaxation's first steps, and DFT finished it. No distortion of lower symmetry was looked for, except any that an order of spins or orbitals brings, so the crystal may be unstable against one.", "The values with spin–orbit coupling rest on a further run, with no atom moved. All the others leave it out.", "The hull is built from a list of measured and predicted phases of these elements, in the same method. Most of those were relaxed by a learned potential and then loosely by DFT, which in a few left the potential's cell as it was.", "In our tests the cohesive energies of 22 transition metals missed by 0.4 eV per atom on average, and a compound carries its elements' errors in proportion.", "A label such as Ta1 counts that element's sites, in the structure's order.", "The formation energy is relative to fcc Ag, bcc Ta and O₂ molecules.", "r²SCAN puts Cu's and Ag's filled d levels too high, so such a compound's gap is typically 0.8 to 1.5 eV too narrow, and can close."], "structure": {"cell": {"a": 6.213, "c": 36.957}, "sites": [["Ag", "12c", 0, 0, 0.1707], ["Ta", "6b", 0, 0, 0], ["Ta", "18e", 0.3635, 0, 0.25], ["O", "12c", 0, 0, 0.0932], ["O", "18e", 0.752, 0, 0.25], ["O", "36f", 0.0347, 0.2768, 0.531]], "relaxed_in": "r²SCAN", "before_relaxation": {"source": "a calculated one from the Materials Project", "space_group": "R-3c", "cell": {"a": 6.217, "c": 37.022}, "sites": [["Ag", "12c", 0, 0, 0.171], ["Ta", "6b", 0, 0, 0], ["Ta", "18e", 0.3638, 0, 0.25], ["O", "12c", 0, 0, 0.0934], ["O", "18e", 0.7513, 0, 0.25], ["O", "36f", 0.033, 0.2763, 0.531]]}}, "values": {"formation_energy_eV_per_atom": -2.598, "energy_above_hull_meV_per_atom": 0, "cohesive_energy_eV_per_atom": 6.65, "band_gap_eV": 2.89, "gap_is_direct": false, "least_direct_gap_eV": 2.96, "density_g_per_cm3": 9.0, "volume_Å3_per_atom": 12.11, "magnetic_order": "none", "formation_energy_with_spin_orbit_eV_per_atom": -2.593, "band_gap_with_spin_orbit_eV": 2.85, "least_direct_gap_with_spin_orbit_eV": 2.9, "dimensions_of_bonding": 3, "is_polar": false, "nearest_neighbours_Å": {"Ta–O": 1.97, "Ag–O": 2.55}, "neighbours": {"Ag": "7 O (3 at 2.55, 3 at 2.67 and 1 at 2.86 Å) [3 more O at 3.31 Å]", "Ta1": "6 O at 1.99 Å [TaO₆ octahedron]", "Ta2": "7 O (6 at 1.97 to 2.02 and 1 at 2.41 Å) [TaO₇ pentagonal bipyramid]", "O1": "3 Ta at 2.02 Å and 1 Ag at 2.86 Å", "O2": "3 Ta (2 at 2.00 and 1 at 2.41 Å, the nearest two 156° apart)", "O3": "2 Ta at 1.97 and 1.99 Å (136° apart) and 2 Ag at 2.55 and 2.67 Å"}, "shortest_distances_of_other_pairs_Å": {"Ta–Ta": 3.44, "Ag–Ta": 3.59, "Ag–Ag": 3.6}, "lowest_mixture_of_other_formulas": [{"formula": "AgTaO3", "space_group": "R-3c", "share_of_atoms": 0.588, "formation_energy_eV_per_atom": -2.232, "structure_is_from": "the Materials Project"}, {"formula": "Ta2O5", "space_group": "C2/c", "share_of_atoms": 0.412, "formation_energy_eV_per_atom": -3.09, "structure_is_by_analogy": true}], "energy_above_that_mixture_meV_per_atom": -13}, "measured": ["Measured: band gap 3.9 eV (powder)."], "notes_on_the_results": {"notes": ["Through its 7 O, Ag shares edges with 3 Ag and 6 Ta, and corners with 3 Ta. Through its 6 O, Ta1 shares edges with 6 Ag, and corners with 6 Ta (Ta–O–Ta 136°). Through its 7 O, Ta2 shares edges with 2 Ag and 4 Ta, and corners with 2 Ag and 4 Ta.", "Learned potentials relaxed some other structures of this formula and put them higher, and DFT didn't calculate them. The nearest is in space group C2/m, and is estimated to lie about 105 meV per atom higher.", "The relaxed crystal is itself among the listed phases, one from the Materials Project, and the Materials Project or the COD lists a sample in its space group.", "No moments survive from a start with parallel spins.", "The band gap is indirect, from a point near k = (0.14, 0.14, 0) to Γ. At their nearest, the two edges' k-points lie 0.29 Å⁻¹ apart. The least direct gap lies at Γ. Here k is in the reciprocal axes of the conventional cell."]}, "run_times": {"relaxation_and_ground_state": ["The learned potential PET-MAD, first guess at the structure, which DFT may not use (34 atoms): 11 s on 4 vCPUs (AMD EPYC).", "r²SCAN single point, 2 runs (34 atoms): 10 s (25 k-points) and 29 s (32 k-points, spin-polarised) on 4 vCPUs (AMD EPYC).", "r²SCAN single point (34 atoms, 100 k-points): 10 s on 16 vCPUs (AMD EPYC).", "r²SCAN relaxation (34 atoms, 32 k-points, 6 steps): 12 s on 16 vCPUs (AMD EPYC).", "r²SCAN single point with band energies, 2 runs (34 atoms, 32 k-points): 7 s (bands at 11 k-points) and 9 s (bands at 40 k-points) on 16 vCPUs (AMD EPYC).", "r²SCAN+SOC single point with band energies (34 atoms, 25 k-points, bands at 9 k-points): 15 s on 16 vCPUs (AMD EPYC).", "Together these used 17 vCPU-minutes."]}}